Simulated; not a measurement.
{"material": "Hf0.25Zr0.75O2 with Si on 6.25% of the cation sites, stress-free", "wanted": "its permittivity, stiffness and piezoelectric constants", "series": ["Fluorite oxides with 2 Si on cation sites, in a cell of 32 formula units, stress-free: the host changes", "Hf0.25Zr0.75O2 with n Si on cation sites, in a cell of 32 formula units, stress-free: the number n changes", "Hf0.25Zr0.75O2 with 2 X on cation sites, in a cell of 32 formula units, stress-free: the element X changes"], "method": "Plane-wave PAW DFT in our DFT code, at 0 K, in a neutral periodic cell of 32 formula units, Zr23Hf7Si2O64, with a smooth cutoff centred at 570 eV (510 in HSE06). Structures were searched with the learned potential PET-MAD, and relaxed on the forces of r²SCAN+rVV10. The cations are in one fixed quasi-random arrangement. The search for the tetragonal phase leans against forms in which Hf and Zr lose their eighth bond, so such a form can lie lower. The cell's edges are relaxed and its angles held, but for the monoclinic one. Values in r²SCAN, PBEsol, LDA and HSE06 are each relaxed again in that functional, on its own lattice. Gaps are between the last filled and the first empty level on four k-points that include Γ, after a search for lower electronic states. Optical permittivities and Born charges are by perturbation theory, on k-points that our DFT code refines. The ions' harmonic response, the stiffness and the Berry phases are by finite differences on the k-point (¼, ¼, ¼), and in HSE06 on those four points.", "definitions": "Permittivities are relative and at fixed strain, stiffnesses are at fixed field, and piezoelectric constants are the proper ones. All are those of one domain, with no part from moving walls, hopping defects or a change of phase. Axes 1, 2 and 3 are x, y and z, which lie along or near each cell's a, b and c. In the polar phase a is the long axis, and c points along the polarisation as counted from the fluorite structure. The tetragonal phase has a cell like the fluorite's, and its fourfold axis is that of its largest shift, which is usually a. d33f is along c, with the plane across it clamped. A mean is a third of the trace. The effective polar frequency is that at which one vibration with all the Born charges' strength would give the ions' part of the permittivity. The shifts are means along axis 3, for a field or a strain along it, and linearity is tested only there. Coordinations are Hoppe's effective ones.", "known_errors": ["Mean errors of r²SCAN+rVV10 against measurements at room temperature, with marks that were set beforehand: monoclinic and polar fluorites' static permittivity, 17% on 4 values (mark 25%); bulk yttria-stabilised zirconia's static permittivity, 21% on 4 values (mark 20%) and 44% on 1 change with doping, which misses; doped tetragonal and cubic films' static permittivity, 41% on 6 values (mark 25%), which misses; yttria-stabilised zirconia's optical permittivity, 9% on 1 value (mark 10%).", "For HfO2 and its alloys alone, the sizes were off by these amounts: static permittivity −31 to +145% (8 values).", "For ZrO2 and its alloys alone, the sizes were off by these amounts: static permittivity −11 to +27% (6 values); optical permittivity +9% (1 value).", "Laboratories differ by up to about half on these permittivities. Stiffnesses, piezoelectric constants, strained films and uncompensated vacancies weren't checked against measurements.", "Against denser k-meshes, in one or two doped cells, the semilocal permittivities, stiffnesses and e33 moved by 0.2% at most, and the shears' e by under 2%, but the one k-point splits tetragonal HfO2's two equal principal values by up to 6%.", "In 16 polar cells VASP, along our DFT code's patterns of shifts, differed on average by 2.9% in the ions' part of ε33, 3.7% in e33 and 0.6% in C33.", "In 3 doped hafnias, the standard deviation between two or three quasi-random arrangements was 0 to 2% in the monoclinic phase's mean static permittivity, 1 to 5% in the polar one's, 18 to 39% in the tetragonal one's and 7 to 43% in e33.", "In 5 doped zirconias, the standard deviation between two or three quasi-random arrangements was 0 to 1% in the monoclinic phase's mean static permittivity, 1 to 10% in the polar one's, 2 to 7% in the tetragonal one's and 3 to 32% in e33."], "doubts": ["Some of these results are doubtful; see the notes after them."], "phases": {"polar orthorhombic (Pca2₁)": {"mean_static_permittivity": {"r²SCAN+rVV10": 27.5, "r²SCAN": 28.7, "PBEsol": 28.7, "LDA": 27.4, "HSE06": 27.8}, "static_permittivity_11_22_33": {"r²SCAN+rVV10": [20.0, 29.6, 32.8], "r²SCAN": [20.4, 31.4, 34.2], "PBEsol": [21.1, 31.6, 33.3], "LDA": [20.2, 30.1, 32.0], "HSE06": [19.9, 30.1, 33.2]}, "mean_optical_permittivity": {"r²SCAN+rVV10": 4.87, "r²SCAN": 4.85, "PBEsol": 5.31, "LDA": 5.31, "HSE06": 4.53}, "e33_C_per_m2": {"r²SCAN+rVV10": -2.08, "r²SCAN": -2.12, "PBEsol": -1.97, "LDA": -2.06, "HSE06": -2.28}, "e31_C_per_m2": {"r²SCAN+rVV10": -2.12, "r²SCAN": -2.55, "PBEsol": -2.07, "LDA": -1.58, "HSE06": -2.94}, "e32_C_per_m2": {"r²SCAN+rVV10": -1.8, "r²SCAN": -1.71, "PBEsol": -1.81, "LDA": -1.9, "HSE06": -1.7}, "e15_C_per_m2": {"r²SCAN+rVV10": -0.44, "r²SCAN": -0.53, "PBEsol": -0.44, "LDA": -0.32, "HSE06": -0.62}, "e24_C_per_m2": {"r²SCAN+rVV10": 0.95, "r²SCAN": 0.88, "PBEsol": 1.05, "LDA": 1.26, "HSE06": 0.7}, "d33_pm_per_V": {"r²SCAN+rVV10": -3.6, "r²SCAN": -4.0, "PBEsol": -3.4, "LDA": -3.7, "HSE06": -4.8}, "d31_pm_per_V": {"r²SCAN+rVV10": -5.2, "r²SCAN": -8.4, "PBEsol": -5.1, "LDA": -2.2, "HSE06": -11.9}, "d32_pm_per_V": {"r²SCAN+rVV10": -1.7, "r²SCAN": -0.5, "PBEsol": -2.0, "LDA": -2.8, "HSE06": 0.6}, "d15_pm_per_V": {"r²SCAN+rVV10": -9.4, "r²SCAN": -15.2, "PBEsol": -10.0, "LDA": -5.8, "HSE06": -24.6}, "d24_pm_per_V": {"r²SCAN+rVV10": 12.1, "r²SCAN": 11.6, "PBEsol": 14.4, "LDA": 17.2, "HSE06": 8.9}, "d33f_pm_per_V": {"r²SCAN+rVV10": -5.51, "r²SCAN": -5.76, "PBEsol": -5.41, "LDA": -5.39, "HSE06": -6.25}, "C11_C22_C33_GPa": {"r²SCAN+rVV10": [301, 384, 377], "r²SCAN": [263, 381, 368], "PBEsol": [296, 364, 363], "LDA": [342, 380, 381], "HSE06": [233, 386, 365]}, "C23_C13_C12_GPa": {"r²SCAN+rVV10": [139, 92, 127], "r²SCAN": [137, 72, 116], "PBEsol": [133, 94, 124], "LDA": [139, 117, 142], "HSE06": [134, 51, 107]}, "C44_C55_C66_GPa": {"r²SCAN+rVV10": [79, 46, 95], "r²SCAN": [77, 35, 87], "PBEsol": [74, 44, 91], "LDA": [75, 55, 100], "HSE06": [80, 26, 87]}, "Hill_bulk_and_shear_moduli_GPa": {"r²SCAN+rVV10": [195, 86], "r²SCAN": [180, 78], "PBEsol": [189, 81], "LDA": [209, 89], "HSE06": [166, 73]}, "gap_eV": {"r²SCAN+rVV10": 4.42, "r²SCAN": 4.44, "PBEsol": 3.89, "LDA": 3.88, "HSE06": 5.63}, "lattice_constants_A": {"r²SCAN+rVV10": [5.295, 5.021, 5.047], "r²SCAN": [5.319, 5.03, 5.061], "PBEsol": [5.28, 5.014, 5.037], "LDA": [5.226, 4.979, 4.997], "HSE06": [5.313, 5.017, 5.053]}, "what_explains_them_in_r²SCAN+rVV10": {"volume_per_cation_site_A3": 33.54, "density_g_per_cm3": 6.85, "by_element": {"Si": {"coordination": 5.2, "bond_A": 1.794, "bader_charge_e": 3.3, "mean_born_charge_e": 4.41, "shift_against_O_pm_per_MV_per_cm": 0.54, "shift_against_O_pm_per_percent_of_strain": 0.1}, "Zr": {"coordination": 6.4, "bond_A": 2.131, "bader_charge_e": 2.69, "mean_born_charge_e": 5.33, "shift_against_O_pm_per_MV_per_cm": 1.24, "shift_against_O_pm_per_percent_of_strain": -1.51}, "Hf": {"coordination": 6.3, "bond_A": 2.11, "bader_charge_e": 2.73, "mean_born_charge_e": 5.25, "shift_against_O_pm_per_MV_per_cm": 1.17, "shift_against_O_pm_per_percent_of_strain": -1.25}, "O": {"coordination": 3.1, "bond_A": 2.087, "bader_charge_e": -1.37, "mean_born_charge_e": -2.63}}, "largest_shear_stress_that_the_held_shape_leaves_GPa": 0.9, "anions'_mean_polar_shift_A": 0.212, "effective_polar_frequency_per_cm": 284, "ions'_part_of_the_permittivity_33": {"linear": 27.9, "between fields of ±1 MV/cm": 28.0}, "with_the_ions_clamped": {"e33_C_per_m2": 0.54, "C33_GPa": 448}, "ions'_part_of_e33_C_per_m2": {"linear": -2.62, "between strains of ±0.5%": -2.62}}}, "tetragonal (P4₂/nmc)": {"mean_static_permittivity": {"r²SCAN+rVV10": 46.8, "r²SCAN": 38.0, "PBEsol": 49.5, "LDA": 40.8, "HSE06": 48.6}, "static_permittivity's_principal_values": {"r²SCAN+rVV10": [19.6, 51.1, 69.7], "r²SCAN": [19.5, 44.2, 50.4], "PBEsol": [21.0, 52.2, 75.4], "LDA": [21.4, 39.8, 61.3], "HSE06": [20.0, 49.1, 76.7]}, "mean_optical_permittivity": {"r²SCAN+rVV10": 4.9, "r²SCAN": 4.86, "PBEsol": 5.34, "LDA": 5.35, "HSE06": 4.56}, "Hill_bulk_and_shear_moduli_GPa": {"r²SCAN+rVV10": [162, 37]}, "gap_eV": {"r²SCAN+rVV10": 4.62, "r²SCAN": 4.64, "PBEsol": 4.08, "LDA": 4.09, "HSE06": 5.83}, "lattice_constants_A": {"r²SCAN+rVV10": [5.207, 5.064, 5.052], "r²SCAN": [5.244, 5.069, 5.07], "PBEsol": [5.189, 5.056, 5.043], "LDA": [5.121, 5.016, 5.009], "HSE06": [5.212, 5.065, 5.05]}, "share_of_Hf_and_Zr_with_eight_bonds_of_those_that_vacancies_allow": {"r²SCAN+rVV10": 0.7, "r²SCAN": 0.5, "PBEsol": 0.7, "LDA": 0.87, "HSE06": 0.67}, "what_explains_them_in_r²SCAN+rVV10": {"volume_per_cation_site_A3": 33.3, "density_g_per_cm3": 6.9, "by_element": {"Si": {"coordination": 4.0, "bond_A": 1.675, "bader_charge_e": 3.3, "mean_born_charge_e": 3.88, "shift_against_O_pm_per_MV_per_cm": 0.5}, "Zr": {"coordination": 6.4, "bond_A": 2.137, "bader_charge_e": 2.7, "mean_born_charge_e": 5.37, "shift_against_O_pm_per_MV_per_cm": 1.86}, "Hf": {"coordination": 6.5, "bond_A": 2.129, "bader_charge_e": 2.74, "mean_born_charge_e": 5.31, "shift_against_O_pm_per_MV_per_cm": 2.55}, "O": {"coordination": 3.0, "bond_A": 2.076, "bader_charge_e": -1.37, "mean_born_charge_e": -2.63}}, "largest_shear_stress_that_the_held_shape_leaves_GPa": 1.4, "anions'_mean_tetragonal_shift_along_a_b_c_A": [0.31, 0.0, 0.08], "effective_polar_frequency_per_cm": 208, "ions'_part_of_the_permittivity_33": {"linear": 46.3, "between fields of ±1 MV/cm": 46.5}}}, "monoclinic (P2₁/c)": {"mean_static_permittivity": {"r²SCAN+rVV10": 18.2, "r²SCAN": 18.6, "PBEsol": 19.1, "LDA": 18.1, "HSE06": 18.0}, "static_permittivity's_principal_values": {"r²SCAN+rVV10": [15.6, 18.6, 20.5], "r²SCAN": [15.9, 19.0, 21.0], "PBEsol": [16.4, 19.4, 21.4], "LDA": [15.7, 18.4, 20.3], "HSE06": [15.6, 18.3, 20.2]}, "mean_optical_permittivity": {"r²SCAN+rVV10": 4.68, "r²SCAN": 4.66, "PBEsol": 5.09, "LDA": 5.09, "HSE06": 4.36}, "Hill_bulk_and_shear_moduli_GPa": {"r²SCAN+rVV10": [204, 89]}, "gap_eV": {"r²SCAN+rVV10": 4.34, "r²SCAN": 4.35, "PBEsol": 3.75, "LDA": 3.74, "HSE06": 5.5}, "lattice_constants_A": {"r²SCAN+rVV10": [5.357, 5.161, 5.129], "r²SCAN": [5.372, 5.176, 5.141], "PBEsol": [5.34, 5.15, 5.134], "LDA": [5.292, 5.106, 5.098], "HSE06": [5.358, 5.172, 5.129]}, "what_explains_them_in_r²SCAN+rVV10": {"angles_deg": [90.0, 90.0, 100.1], "volume_per_cation_site_A3": 34.91, "density_g_per_cm3": 6.582, "by_element": {"Si": {"coordination": 4.0, "bond_A": 1.668, "bader_charge_e": 3.29, "mean_born_charge_e": 3.88, "shift_against_O_pm_per_MV_per_cm": 0.24}, "Zr": {"coordination": 6.5, "bond_A": 2.131, "bader_charge_e": 2.68, "mean_born_charge_e": 5.24, "shift_against_O_pm_per_MV_per_cm": 0.54}, "Hf": {"coordination": 6.6, "bond_A": 2.124, "bader_charge_e": 2.73, "mean_born_charge_e": 5.23, "shift_against_O_pm_per_MV_per_cm": 0.56}, "O": {"coordination": 3.1, "bond_A": 2.074, "bader_charge_e": -1.37, "mean_born_charge_e": -2.58}}, "effective_polar_frequency_per_cm": 356, "ions'_part_of_the_permittivity_33": {"linear": 13.8, "between fields of ±1 MV/cm": 13.8}}}}, "changes": {"from": "Hf0.25Zr0.75O2, stress-free", "the polar phase's mean static permittivity": {"r²SCAN+rVV10": 3.6, "r²SCAN": 4.0, "PBEsol": 3.4, "LDA": 3.8, "HSE06": 4.1, "methods_agree_on_the_sign": "yes"}, "the polar phase's e33, in C/m²": {"r²SCAN+rVV10": -0.49, "r²SCAN": -0.69, "PBEsol": -0.47, "LDA": -0.37, "HSE06": -0.9, "methods_agree_on_the_sign": "yes"}, "the polar phase's d33 with its plane clamped, in pm/V": {"r²SCAN+rVV10": -1.36, "r²SCAN": -2.07, "PBEsol": -1.36, "LDA": -0.94, "HSE06": -2.82, "methods_agree_on_the_sign": "yes"}, "the tetragonal phase's mean static permittivity": {"r²SCAN+rVV10": -6.7, "r²SCAN": -27.2, "PBEsol": -7.1, "LDA": -2.0, "HSE06": -8.3, "methods_agree_on_the_sign": "yes"}, "the monoclinic phase's mean static permittivity": {"r²SCAN+rVV10": -0.9, "r²SCAN": -0.9, "PBEsol": -0.9, "LDA": -0.9, "HSE06": -0.7, "methods_agree_on_the_sign": "yes"}}, "r²SCAN+rVV10_structure_of_the_polar_phase": {"cell_A": [[10.589, 0.0, 0.0], [0.0, 10.043, 0.0], [0.0, 0.0, 10.094]], "fractional_positions": {"Si": "0.9729 0.0139 0.9999; 0.7833 0.5025 0.7340", "Zr": "0.9838 0.9912 0.4992; 0.0086 0.7683 0.7639; 0.9773 0.4926 0.9932; 0.9932 0.4996 0.4996; 0.0087 0.2455 0.7407; 0.0155 0.2537 0.2493; 0.7616 0.9889 0.7549; 0.7683 0.9987 0.2383; 0.7279 0.7330 0.9812; 0.7383 0.7582 0.4966; 0.7698 0.4903 0.2572; 0.7296 0.2642 0.9990; 0.4947 0.9898 0.9995; 0.4909 0.9907 0.5024; 0.4832 0.4971 0.5008; 0.5118 0.2572 0.7518; 0.5226 0.2588 0.2603; 0.2660 0.9932 0.7567; 0.2325 0.7617 0.5057; 0.2544 0.4939 0.7518; 0.2611 0.4893 0.2518; 0.2302 0.2470 0.0003; 0.2404 0.2553 0.4991", "Hf": "0.0194 0.7649 0.2455; 0.7411 0.2675 0.5146; 0.5090 0.7446 0.7438; 0.5217 0.7549 0.2488; 0.4731 0.4859 0.0053; 0.2756 0.9912 0.2524; 0.2334 0.7565 0.0039", "O": "0.8506 0.8505 0.8723; 0.8852 0.8598 0.6217; 0.8634 0.8577 0.3644; 0.9293 0.8961 0.1165; 0.9165 0.5936 0.8146; 0.8125 0.5923 0.5859; 0.9300 0.5993 0.3315; 0.8218 0.5988 0.0858; 0.8242 0.3864 0.8652; 0.8921 0.3765 0.6335; 0.8690 0.3559 0.3797; 0.8866 0.3549 0.1196; 0.9332 0.0888 0.8487; 0.8351 0.1131 0.6028; 0.9309 0.0952 0.3310; 0.8287 0.0956 0.0646; 0.6039 0.8714 0.8676; 0.6400 0.8951 0.6210; 0.6151 0.8936 0.3694; 0.6572 0.8757 0.1170; 0.6807 0.6196 0.8096; 0.5658 0.6645 0.5661; 0.6808 0.6531 0.3261; 0.5647 0.6488 0.0712; 0.5814 0.3627 0.9004; 0.6597 0.4015 0.6562; 0.6193 0.3932 0.3925; 0.6364 0.3930 0.1369; 0.6733 0.1422 0.8379; 0.5777 0.1627 0.5773; 0.6902 0.1586 0.3366; 0.5814 0.1419 0.0969; 0.3549 0.8552 0.8780; 0.3876 0.8579 0.6293; 0.3676 0.8548 0.3784; 0.4058 0.8609 0.1265; 0.4232 0.5907 0.8289; 0.3191 0.5975 0.5810; 0.4308 0.5912 0.3225; 0.3121 0.5908 0.0786; 0.3421 0.3613 0.8777; 0.3905 0.3617 0.6274; 0.3662 0.3594 0.3781; 0.3859 0.3492 0.1294; 0.4295 0.0939 0.8314; 0.3249 0.0932 0.5800; 0.4343 0.0954 0.3326; 0.3227 0.0872 0.0743; 0.0892 0.9053 0.9102; 0.1336 0.8944 0.6408; 0.1149 0.8941 0.3852; 0.1686 0.8627 0.1527; 0.1686 0.6598 0.8319; 0.0681 0.6603 0.5857; 0.1762 0.6507 0.3368; 0.0638 0.6515 0.0761; 0.0918 0.3847 0.8685; 0.1405 0.3891 0.6210; 0.1145 0.3892 0.3727; 0.1345 0.3821 0.1210; 0.1787 0.1585 0.8184; 0.0740 0.1551 0.5704; 0.1845 0.1562 0.3200; 0.0661 0.1298 0.0716"}}, "notes_on_the_results": {"doubts": ["In HSE06 the polar cell lies 25% of the way from the pure phase to the tetragonal phase, so its piezoelectric constants can be far from an undistorted one's.", "Of two searches for the stress-free polar phase, before any neutral vacancy was added, the less distorted cell was kept, which lay 21% of the way to another phase or variant. The other, at 35%, was 6 meV per formula unit lower in r²SCAN+rVV10.", "The polar phase's softest strain has a modulus of 46 GPa in r²SCAN+rVV10, 35 GPa in r²SCAN, 44 GPa in PBEsol, 55 GPa in LDA and 25 GPa in HSE06, so the constants d that involve it are uncertain.", "In r²SCAN+rVV10, r²SCAN, PBEsol and HSE06 the tetragonal cell has distorted with the cell's own period, and only 50 to 70% of the Hf and Zr that could have eight bonds keep them. That can halve its permittivity. The other methods are in a less distorted form."]}, "run_times": ["one phase's search with PET-MAD, and its r²SCAN+rVV10 relaxations in our DFT code, 6 runs (96 atoms): 387 to 1,584 s each on 8 vCPUs (Intel Xeon).", "r²SCAN+rVV10 relaxations and responses to fields and strains, for 3 phases, in our DFT code (96 atoms): 4,434 s on 16 vCPUs (AMD EPYC 9755).", "the phases relaxed again in r²SCAN, in our DFT code, with steps from PET-MAD (96 atoms): 221 s on 8 vCPUs (Intel Xeon).", "r²SCAN relaxations and responses to fields and strains, for 3 phases, in our DFT code (96 atoms): 1,929 s on 16 vCPUs (Intel Xeon).", "the phases relaxed again in PBEsol, in our DFT code, with steps from PET-MAD (96 atoms): 253 s on 8 vCPUs (Intel Xeon).", "PBEsol relaxations and responses to fields and strains, for 3 phases, in our DFT code (96 atoms): 1,958 s on 16 vCPUs (Intel Xeon).", "the phases relaxed again in LDA, in our DFT code, with steps from PET-MAD (96 atoms): 236 s on 8 vCPUs (Intel Xeon).", "LDA relaxations and responses to fields and strains, for 3 phases, in our DFT code (96 atoms): 2,933 s on 16 vCPUs (Intel Xeon).", "HSE06 relaxations and responses to fields and strains, for 3 phases, in our DFT code (96 atoms): 416 s on one H100."]}